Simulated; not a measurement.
{"formula": "SrWNiP2", "space_group": "I-4m2", "property": "optical response and colour of a metal", "method": {"name": "r²SCAN", "program": "dft", "known_error": "In our tests on 21 metals, its reflectance near 633 nm missed the measured one by 4 percentage points in the median, but by 19 to 28 in copper, TiN and AuAl₂, and in an earlier test by 38 in VN."}, "notes": ["The spectrum is that of independent particles, without local fields or spin–orbit coupling. The free electrons' damping isn't calculated, but taken as 0.1 eV. The transitions between bands are smeared by 0.1 eV, and their lifetimes, which would smooth peaks and dips, are left out.", "A reflectance is a flat surface's at normal incidence, and the colour is that of its mirror reflection in daylight. They and ε are means over polarisations. The film is free-standing and has that mean ε, and the sunlight is AM1.5G. The sphere is far smaller than the wavelength, and a value for a range is a mean over photon energy.", "The lowest plasmon is taken as the first energy at which ε₁ rises through zero with an ε₂ under 2, or under 5 if that zero is sharp. The strongest peak of energy loss can lie far higher. Over 8 eV ε₁ often grazes zero, so the plasmon can be many eV wide, and another zero could have counted. Its energy hasn't been tested against measurement."], "values": {"unscreened_plasma_energy_of_free_electrons_eV": 2.66, "least_unscreened_plasma_energy_over_polarisations_eV": 2.43, "polarisation_of_plasmon_and_onset": "across c", "lowest_plasmon_eV": 17.21, "interband_onset_eV": null, "reflectance_percent": {"450 nm": 37, "550 nm": 44, "633 nm": 44, "650 nm": 44}, "permittivity_at_633_nm": {"ε1": 6.4, "ε2": 15}, "interband_ε2": {"0.5 eV": 15, "0.75 eV": 19, "1 eV": 26, "1.25 eV": 16, "1.5 eV": 13, "2 eV": 15, "3 eV": 9.3, "5 eV": 7.0}, "colour_CIELAB": {"L*": 72, "a*": -2, "b*": 5, "C*": 6}, "sunlight_absorbed_by_an_opaque_piece_percent": 56, "daylight_through_a_10_nm_film_percent": 31, "width_of_hyperbolic_range_eV": 0.0, "absorption_of_a_small_sphere_in_water_um2_per_um3": {"400 to 700 nm": 17, "700 to 1350 nm": 6.6}, "mean_interband_ε2_from_800_to_2500_nm": 18}, "structure": {"cell": {"a": 3.901, "c": 12.24}, "sites": [["Sr", "2a", 0, 0, 0], ["W", "2c", 0, 0.5, 0.25], ["Ni", "2d", 0, 0.5, 0.75], ["P", "4e", 0, 0, 0.3553]], "relaxed_in": "r²SCAN", "starting_structure": "a calculated one from the Alexandria database"}, "ground_state": {"method": "r²SCAN", "program": "dft", "energy_above_hull_meV_per_atom": 41, "magnetic_order": "none"}, "notes_on_the_results": {"notes": ["The free electrons' plasma energy is 2.66 eV (2.8 across c and 2.4 along c). The plasmon is given for light polarised across c, where the crystal conducts best. That polarisation's ε₁ first rises through zero at 0.48 eV, but with an ε₂ of 26 that is too damped to count as a plasmon. The lowest zero that is sharp, or has little loss, is the plasmon at 17.21 eV. By axis, the lowest plasmons are: none under 8 eV (a zero at 0.48 eV is too damped) across c and 7.86 eV (a zero at 0.54 eV is too damped) along c.", "Up to 8 eV, the mean ε₂ of the transitions between bands has local peaks of 26 at 1.0 eV, 15 at 2.0 eV and 11 at 6.0 eV. For light polarised across c, the ε₂ of the transitions between bands is already over 1 at 0.3 eV, the lowest energy that is looked at, so no onset is given. A clear window, in which it stays under 1 just above the plasmon, is looked for only where the plasmon lies under 5 eV.", "At 633 nm, depending on the polarisation, it reflects 47% across c and 40% along c, a contrast of 7 points.", "Between 0.5 and 5 eV, a small sphere of it in water absorbs with its most prominent peak at 3.48 eV, where its cross-section for each volume is 33 μm² per μm³ and ε is 0.89 + 8.2i for the polarisation that absorbs most. By 5 eV that cross-section has risen further, to 45. The sphere's plasmon needs ε₁ near −3.5 and a small ε₂.", "From 4.89 eV to 5.18 eV, ε₁ is negative for one polarisation and positive for another, and that is the widest of several such stretches. But to count as hyperbolic it has to be larger in size than ε₂ in both, and no such range is 0.05 eV wide. Within that stretch it comes nearest at 5.00 eV, where ε is −0.24 + 7.6i across c and 8.5 + 5.8i along c."]}, "run_times": {"this_property": ["r²SCAN single point with independent-particle optics (5 atoms, 800 k-points, 400-point k-mesh for the optics, 70 bands, k·p interpolation between the k-points): 40 s on 4 vCPUs (AMD EPYC)."]}}